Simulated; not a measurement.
{"step": "Ir(EtCp)(chd)* + O* → Ir(chd)* + cyclo[C(CH2CH3)(O)CHCHCHCH]*", "covered_by": "O*, 8 in the cell, or 5.0 a nm²", "abbreviations": {"EtCp": "ethylcyclopentadienyl, C7H9", "chd": "1,3-cyclohexadiene, C6H8"}, "face": "Ir(111)", "about": "Part of a network of reactions for the thermal atomic layer deposition of Ir on itself. The slab was cut from the crystal at rev-vdW-DF2's lattice (a = 3.859 Å), and is 11.1 Å thick, with its lowest 67% of atoms held. In rev-vdW-DF2's tests of this slab with Cl, CO and an adatom, a finer k-mesh than the energies' moved an energy of adsorption by up to 0.02 eV (1.0%), a wider cell (where the site was the same) by 0.05 eV (2.3%), and more held layers by 0.06 eV (2.9%), where the percentages are of those energies' mean size.", "method": "Plane-wave PAW DFT in our DFT code. rev-vdW-DF2 made the structures and vibrations, from starts that learned potentials proposed, and r²SCAN+rVV10, optB88-vdW and RPBE are single points on those structures. optB88-vdW is close kin to rev-vdW-DF2, so their agreement shows little. RPBE has no dispersion, so it binds large fragments too weakly, to the slab and to each other. A star marks what is adsorbed. Energies are electronic, with no zero-point energy unless they say so. PET-MAD ran with D3 dispersion. The slab is Ir150, with its lowest 100 atoms held, in a cell of 1.61 nm² by 32.5 Å, with a dipole correction. Its k-mesh is 2×2 shifted for structures and 3×3 shifted for energies, which are extrapolated from a Gaussian smearing of 0.2 eV. Each energy had a search for lower electronic states. rev-vdW-DF2's also tested for a magnet, and the other methods have spin only where it found one. In a bond or a structure the slab's atoms are marked (s) and the layer's (l), and z is from the slab's highest atom under the layer alone. Atoms count as bonded within 1.22 times the sum of their covalent radii plus 0.1 Å, and hollows of different stacking aren't told apart. Wavenumbers are with the slab held still, so by the reduced mass the stretch of a bond to one of its atoms is too low, by up to about half where that atom is much the lighter. The layer is held still too, so the stretch of a heavy atom's bond to one of its light atoms can be several times too low. The layer's copies are spectators, and whatever the equation names is added to them. Every structure has that same count, which stay whole on the slab but are arranged anew, and its energy is taken against the layer alone, as its own search arranged it, which needn't be the lowest way. What is added can squeeze the spectators into the rest of a small cell, which can cost more than on a wide face at this coverage. Only a metal atom that is added, bare or in a complex, may bond to spectators, and not if one of its ligands is their like. Any other bond to one counts as another species, and so as another step. Whether such a layer would form, or last at a process's temperature, isn't tested here. Each reactant and product is at its lowest found, in a cell of its own with the whole layer. But Ir(EtCp)(chd)* was sought by landing the free molecule, so a lower form may lie behind a barrier. A path may pass through such a form, and the values still count from the given one.", "the_layer_alone_in_rev-vdW-DF2": {"copies_by_their_bonds": {"O to 3 Ir": 8}}, "search": "The learned potential PET-MAD began 64 scans, tried tops in 80 further arrangements of the spectators, and refined the lowest. DFT tried 2 of its lowest paths, and a lower one may exist. Moves between sites, of the spectators too, are taken to be faster than the step.", "known_errors": ["Against 15 barriers of small molecules on Ru, Rh, Ir and NiAl, derived from measurements (three are those of functionals that match molecular beams, one of them RPBE), the mean absolute error was 0.41 eV (46% of the mean size) in rev-vdW-DF2, 0.50 (55%) in r²SCAN+rVV10, 0.35 (39%) in optB88-vdW and 0.16 (18%) in RPBE. On average rev-vdW-DF2 put the 7 from the gas 0.56 eV (77%) too low, the 5 splittings on the surface 0.29 eV (31%) too low and the 3 recombinations 0.28 eV (22%) too high. In rev-vdW-DF2, 29 differences between them of over 0.2 eV (0.87 on average) were 58% off, and 86% had the right sign. So rev-vdW-DF2 missed our pass mark (0.2 eV and 25%, with differences under 50% off and 85% right in sign). RPBE met it. Trends between faces are barely tested. No measured case had a halogen, a precursor or a large ligand, or was on Mo or a silicide.", "In all 26 whole reactions that were checked against tabulated enthalpies (of metal halides, carbonyls and RuO₄), all four methods put the way from the gaseous precursor to the film too far uphill, by a mean 1.6 to 1.9 eV a molecule (47% to 57% of the mean size). Their spread doesn't show this error, and how it's shared among the steps is unknown.", "That check is of clean faces. Among spectators only two values were checked, water's binding among O on Ru and CO's barrier to burning among O on Rh (with 0.44 of a layer, against the measured 0.5), and the mean absolute error was 0.18 eV (20% of the mean size) in rev-vdW-DF2, 0.33 (37%) in r²SCAN+rVV10, 0.18 (21%) in optB88-vdW and 0.27 (30%) in RPBE. These are too few for a pass.", "A lower arrangement may exist. A fragment that is no step's reactant has seldom had such a start.", "Of 161 random states and tops on covered faces, a search twice as long from another seed found one lower by over 0.1 eV for 29 (18%), by 1.12 eV at most, and only a higher one for 25. It found one for 1 of the 2 that had none.", "In 14 random cases with no spin in the narrower cells, VASP's r²SCAN+rVV10 gave the saddles' heights over their two ends within 0.008 eV of this program's on average (1.0% of their mean size), and 0.04 eV at worst."], "outcome": "On the lowest proposed path DFT couldn't converge this step's saddle, so the barrier is only an estimate, which may be too high or too low. The top is no stationary point: DFT relaxed it with its reacting coordinates held where PET-MAD's path was highest, and with springs on any other bond within the adsorbate that was about to part. Its distances from the slab were held too, as a first relaxation slid away from that point or was otherwise unsound. ", "in_rev-vdW-DF2": {"apart": {"Ir(EtCp)(chd)*": "C to 1 Ir", "O*": "O to 3 Ir"}, "at_the_top": {"bonds_to_the_slab_Å": {"C12–Ir(s)": [2.14], "C14–Ir(s)": [2.09], "C16–Ir(s)": [2.17], "O32–Ir(s)": [2.03, 2.04, 2.16]}, "own_bonds_Å": {"C2–C6": 1.52, "C6–C9": 1.5, "C9–C10": 1.4, "Ir1–C12": 2.22, "C10–C12": 1.47, "C12–H13": 1.15, "Ir1–C14": 2.39, "C12–C14": 1.53, "Ir1–H15": 1.92, "C14–H15": 1.18, "C9–C16": 1.47, "C14–C16": 1.52, "Ir1–C18": 2.11, "Ir1–C20": 2.1, "C18–C20": 1.44, "Ir1–C22": 2.1, "C20–C22": 1.45, "C22–C24": 1.52, "C24–C27": 1.54, "Ir1–C30": 2.12, "C18–C30": 1.44, "C27–C30": 1.52}, "bader_charge_e": -0.46, "bader_charges_e": {"Ir1": 0.47, "C2": 0.03, "C6": 0.05, "C9": 0.0, "C10": -0.1, "C12": -0.21, "C14": -0.16, "C16": -0.09, "C18": -0.07, "C20": -0.09, "C22": -0.06, "C24": 0.06, "C27": 0.06, "C30": -0.06, "O32": -0.77}, "work_function_eV": {"the_layer_alone": 6.11, "with_it": 4.46}, "wavenumbers_cm-1": "19i 14 31 43 57 70 77 82 131 145 158 187 223 247 272 274 307 381 386 403 426 433 443 498 508 515 570 588 599 611 654 735 750 782 786 822 827 834 859 860 875 892 913 932 939 945 982 995 1000 1006 1015 1037 1046 1050 1051 1092 1121 1146 1164 1169 1223 1228 1235 1238 1244 1275 1297 1311 1322 1367 1378 1392 1397 1406 1434 1443 1445 1448 1453 2209 2517 2917 2919 2932 2940 2958 2965 2984 3006 3019 3025 3040 3041 3075 3086 3098", "to_the_nearest_spectators_Å": ["H13–O(l) 2.25", "H3–O(l) 2.57", "O32–O(l) 2.79"]}}, "notes": ["Some of the clean face's values are from a cell of another width.", "The clean face's top is no saddle.", "The two faces' tops are bound in unlike ways, so their difference includes a change of path."], "doubts": ["Some of these results are doubtful; see the notes after them."], "notes_on_the_results": {"doubts": ["In rev-vdW-DF2 1 of 5 starts of Ir(EtCp)(chd)* didn't stay as they were. The lowest of those became IrH(cyclo[CCHCH2CH2CHCH])(EtCp)*, 0.15 eV below the given state, which may be short-lived."]}, "run_times": ["a search for a fragment's layers with the learned potential PET-MAD (179 atoms): 2,130 s on 16 vCPUs (AMD EPYC).", "anneals by molecular dynamics, and relaxations with a learned potential, and not DFT (158 atoms): 141 s on one shared H100.", "relaxations with a learned potential, and not DFT (158 atoms): 1 s on one shared H100.", "rev-vdW-DF2 relaxation of a slab in our DFT code, 4 runs (158 atoms): 162 to 243 s each on 16 vCPUs (AMD EPYC).", "a run of our DFT code that needed more memory, 3 runs (158 to 190 atoms): 204 to 396 s each on 16 vCPUs (AMD EPYC).", "rev-vdW-DF2 single point on a slab in our DFT code, with a search for lower electronic states, 3 runs (158 to 190 atoms): 683 to 968 s each on 32 vCPUs (AMD EPYC).", "a search for a fragment's poses with the learned potential PET-MAD (181 atoms): 1,815 s on 16 vCPUs (AMD EPYC).", "a search for a step's saddles with the learned potential PET-MAD, 2 runs (182 to 190 atoms): 13,328 to 18,529 s each on 16 vCPUs (AMD EPYC, Intel Xeon).", "a search for a fragment's poses among spectators with the learned potential PET-MAD (189 atoms): 1,048 s on 16 vCPUs (AMD EPYC).", "rev-vdW-DF2 search for a saddle and its ends in our DFT code, with the learned potential PET-MAD choosing the steps (190 atoms): 15,147 s on 16 vCPUs (AMD EPYC).", "r²SCAN+rVV10 single point on a slab in our DFT code, with a search for lower electronic states, 2 runs (158 to 190 atoms): 733 to 1,478 s each on 16 vCPUs (AMD EPYC, Intel Xeon).", "optB88-vdW single point on a slab in our DFT code, with a search for lower electronic states, 2 runs (158 to 190 atoms): 217 to 311 s each on 16 vCPUs (AMD EPYC, Intel Xeon).", "RPBE single point on a slab in our DFT code, with a search for lower electronic states, 2 runs (158 to 190 atoms): 166 to 373 s each on 16 vCPUs (AMD EPYC, Intel Xeon).", "rev-vdW-DF2 single point on a slab in our DFT code, with a search for lower electronic states (158 atoms): 92 s on 16 vCPUs (AMD EPYC).", "rev-vdW-DF2 relaxation of a held top in our DFT code, with the learned potential PET-MAD choosing the steps (190 atoms): 526 s on 16 vCPUs (Intel Xeon).", "rev-vdW-DF2 force constants of an adsorbate by finite differences in our DFT code, 6 runs (190 atoms): 2,129 to 5,622 s each on 16 vCPUs (AMD EPYC, Intel Xeon)."]}